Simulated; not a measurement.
{"formula": "LaBi3Te6", "space_group": "P2_1/m", "property": "point defect", "of": {"defect": "Mg on La's site"}, "method": {"name": "DD-RSH-CAM supercell at one k-point, with the atoms held where r²SCAN+rVV10 left them after a search in PBEsol, and corrected for its size", "program": "VASP 6.6.1, with our DFT code for the band gap and the permittivities, and pydefect 0.10.1 for the correction", "known_error": "Four deep acceptors' levels were 0.4 to 1.2 eV deeper than measured."}, "notes": ["Charges from +1 to −1 were calculated, in a supercell of 60 atoms whose images lie 13.1 Å apart. There, at one mean-value k-point, away from Γ, VASP relaxed ten defect structures with PBEsol, and then, with r²SCAN+rVV10, the best at each charge that the defect held. A relaxation stops, often at its first step in the second functional, once it is predicted to gain under 4 meV more in the first or 8 meV in the second, and that gain is counted. One that runs out of steps may have up to 50 meV left. The size correction (after Kumagai and Oba) uses a static permittivity of 25 to 43 by axis.", "This Mg has no valence electron left to give once the defect's charge is −1, so at +1 the further holes are on the host's atoms. Only the nearest neighbours are listed, so longer bonds may be left out.", "The remaining notes are on the crystal's structure and ground state.", "The ground state's band edges weren't searched for again with spin–orbit coupling, so its gap with that may be too wide. The ground state's two gaps alone don't show whether spin–orbit coupling has inverted the bands.", "Without spin–orbit coupling, the gap in r²SCAN+rVV10 of a compound of Pb, Bi or Po can be far wider than the real one, as it is in PbTe and Bi₂Te₃.", "With spin–orbit coupling a gap in r²SCAN+rVV10 is usually too narrow, unless the bands are inverted, so it needn't be nearer the real one than the gap without."], "caution": "Some of these results are doubtful; see the notes after them.", "structure": {"cell": {"a": 13.141, "b": 4.403, "c": 13.132, "beta": 110.34}, "sites": [["La", "2e", 0.1959, 0.25, 0.0437], ["Bi", "2e", 0.3423, 0.25, 0.4501], ["Bi", "2e", 0.6028, 0.25, 0.1483], ["Bi", "2e", 0.9598, 0.25, 0.6953], ["Te", "2e", 0.1217, 0.25, 0.4759], ["Te", "2e", 0.2342, 0.25, 0.8005], ["Te", "2e", 0.5626, 0.25, 0.3862], ["Te", "2e", 0.6011, 0.25, 0.9201], ["Te", "2e", 0.7577, 0.25, 0.7478], ["Te", "2e", 0.9721, 0.25, 0.1081]], "relaxed_in": "r²SCAN+rVV10", "starting_structure": "a calculated one from the Alexandria database"}, "values": {"host_band_gap_eV": 1.07, "stable_charges": [1, -1], "further_charges_may_be_stable": true, "transition_levels": [{"charges": "+1/-1", "above_valence_band_eV": 0.22, "below_conduction_band_eV": 0.85}]}, "ground_state": {"method": "r²SCAN+rVV10", "program": "our DFT code", "energy_above_hull_meV_per_atom": 27, "magnetic_order": "none"}, "notes_on_the_results": {"notes": ["Those differ slightly, which adds to the error of any difference between the runs, and can by itself fail a check.", "VASP then ran DD-RSH-CAM on three of the defect's structures and on the perfect cell, with the atoms held. Those are the states that were stable in r²SCAN or might become so, and the hybrid hasn't tested any other charge. The valence-band top is the perfect cell's highest level, moved by r²SCAN's step from its k-point to the true top, and the gap of 1.1 eV is DD-RSH-CAM's by our DFT code. These values leave out spin–orbit coupling, which narrows the ground state's gap by 0.79 eV. DD-RSH-CAM's share of exact exchange falls from 100% at short range to 6% at long range, which is the inverse of the crystal's electronic permittivity, and is half way between at 0.4 Å.", "As the Fermi level rises through the gap, the defect's charge goes from +1 to −1. (+1/−1) lies 0.22 eV above the valence-band top and 0.85 eV below the conduction-band bottom. It takes more than one electron at once, but there the charge 0 lies 0.08 eV higher, so near that a negative U isn't shown.", "Counting from the valence-band top, the study from r²SCAN+rVV10's energies, in HSE06's gap of 1.1 eV, has (+1/−1) at 0.18 eV. That puts (+1/−1) 0.95 eV below HSE06's conduction-band bottom.", "At a charge of −1, it has 5 Te at 2.85 to 3.13 Å, where La had 8 Te at 3.26 to 3.40 Å (of which 3 Te are now 4.01 to 4.21 Å away), and lies 1.0 Å off the site. At a charge of +1, it has 5 Te at 2.82 to 3.12 Å, where La had 8 Te at 3.26 to 3.40 Å (of which 3 Te are now 4.02 to 4.38 Å away), and lies 1.1 Å off the site, and one Te atom has moved 0.8 Å towards the defect's site, and two Te have formed a bond of 2.90 Å."]}, "run_times": {"this_property": ["Our DFT code, r²SCAN DFPT permittivity and Born charges with their ground state (20 atoms, 36 k-points, 256-point k-mesh for the field's response in a reduced basis): 14 min on 16 vCPUs (AMD EPYC).", "Our DFT code, RPA@r²SCAN dielectric matrix at one q-point with its ground state (20 atoms, 2 k-points, 2,972 empty bands, 100 eV screening cutoff): 4.3 min on 16 vCPUs (AMD EPYC).", "Our DFT code, DD-RSH-CAM single point (20 atoms, 18 k-points): 7.7 min on 32 vCPUs (Intel Xeon).", "Our DFT code, DD-RSH-CAM's screened stand-in single point with band energies (20 atoms, 18 k-points, bands at 5 k-points): 6.1 min on 32 vCPUs (Intel Xeon).", "Our DFT code, r²SCAN single point (20 atoms, 18 k-points): 17 s on 4 vCPUs (AMD EPYC).", "Our DFT code, r²SCAN single point (20 atoms, 56 k-points): 16 s on 16 vCPUs (AMD EPYC).", "Our DFT code, r²SCAN single point with band energies, 4 runs (20 atoms): from 13 s (36 k-points, bands at 4 k-points) to 28 s (18 k-points, bands at 45 k-points) on 16 vCPUs (AMD EPYC), summing to 90 s.", "Our DFT code, HSE06 single point with band energies (20 atoms, 18 k-points, bands at 3 k-points): 6.2 min on 32 vCPUs (AMD EPYC).", "Our DFT code, r²SCAN DFPT Γ-point phonons, permittivity and Born charges with their ground state (20 atoms, 36 k-points, 256-point k-mesh for the field's response in a reduced basis): 54 min on 16 vCPUs (AMD EPYC).", "Our DFT code, r²SCAN DFPT permittivity and Born charges with their ground state (20 atoms, 140 k-points, further k-points of its own for the field's response): 6.6 min on 16 vCPUs (AMD EPYC).", "pydefect, finite-size charge corrections, 10 runs: 2 s each on 4 vCPUs (Intel Xeon), summing to 20 s.", "Its runs, timed or not, include those on the perfect crystal, and the semilocal search for the defect's structures."]}}